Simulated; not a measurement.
{"formula": "MoS2", "space_group": "R3m", "property": "a dopant's or impurity's charge states, levels and formation energy", "of": {"defect": "interstitial Ag"}, "series": ["Guests between the atoms in MoS2 (R3m)", "Ag between the atoms in different crystals"], "results": {"r²SCAN+rVV10": {"method": {"name": "r²SCAN+rVV10 supercell at one k-point, searched from several starting structures in PBEsol, corrected for its size, and set against HSE06's band edges, with the energies of the states that are stable or nearly so from a larger supercell of 96 atoms at four k-points", "program": "VASP 6.6.1 for the supercells and the alignment of the band edges, and our DFT code for the host's permittivities, gap in HSE06 and competing phases, with our own scripts for the search, the relaxations and the size correction", "known_error": "As it's run here, against 10 measured levels of interstitials (all in Si or Ge), this method was 0.08 eV off on average, or 7% of the gap (18% at worst), where guessing mid-gap is 27% off. Any that it didn't find in the gap (2) count as at its edge. That passed our mark. As it's run here, against 33 measured levels of 4d and 5d metals on a site (21 in Si or Ge), this method was 0.18 eV off on average, or 14% of the gap (35% at worst), and mostly too high, where guessing mid-gap is 26% off. Any that it didn't find in the gap (5) count as at its edge. That passed our mark. The tests of the method as it's run here weren't blind: the calculation, and our rules for which values count, were refined after results on those cases had been seen, though nothing was fitted to them. Formation energies were checked only for 8 interstitial 3d metals in Si, and were 0.43 eV (16%) from measured ones on average, and mostly too low.", "formation_energies": "They are VASP's, all lowered by 0.04 eV, which is our DFT code's difference from it on single points at a charge of +1, each with its own elements. That is because VASP's PAW files here are lighter."}, "values": {"host_band_gap_in_HSE06_eV": 1.43, "stable_charges": [1, 0], "transition_levels": [{"charges": "+1/0", "above_valence_band_eV": 1.34, "below_conduction_band_eV": 0.08, "kind": "probably a shallow donor"}], "formation_energy_with_fermi_level_at_valence_band_top_eV": {"+1": 1.08, "0": 2.43}, "formation_energy_with_fermi_level_in_mid_gap_eV": 1.8, "growth_for_these_energies": {"favours_the_defect": "most", "chemical_potentials_from_elements_at_0_K_eV": {"Ag": 0.0}, "in_equilibrium_with": ["elemental Ag"]}, "unpaired_electrons": {"+1": 0, "0": 1}}, "bader_charges": {"method": "Bader's partition of r²SCAN+rVV10's density in our DFT code, on VASP's structures and spins, in units of e. They are usually much smaller than formal charges.", "by_the_cell's_charge": {"+1": {"guest": 0.57, "nearest_neighbours": [{"element": "S", "count": 6, "mean_charge": -0.7, "in_the_perfect_crystal": -0.66}]}, "0": {"guest": 0.53, "nearest_neighbours": [{"element": "S", "count": 6, "mean_charge": -0.72, "in_the_perfect_crystal": -0.66}]}}}, "second_code": {"method": "Our DFT code repeated the stable states in r²SCAN+rVV10 as single points on VASP's structures and spins, with its own PAW files and its own energies of the elements. It then searched each for a lower electronic state, with the spin free and the atoms held. The structures, the band edges, any change in a larger supercell and any hydrogen-like estimate are taken from the first calculation, so those aren't checked.", "levels_above_valence_band": {"(+1/0)": {"VASP_eV": 1.34, "dft_eV": 1.35, "difference_as_percent_of_the_gap": 0.3}}, "formation_energy_from_the_elements_in_mid_gap": {"VASP_eV": 1.83, "dft_eV": 1.8, "difference_as_percent": -2.0}, "search_by_charge": {"+1": "It found no state more than 0.05 eV lower.", "0": "It found no state more than 0.05 eV lower."}}}, "HSE06": {"method": {"name": "HSE06 supercell at one k-point, with the atoms relaxed from where r²SCAN+rVV10 left them after a search in PBEsol, and corrected for its size, with r²SCAN+rVV10's changes of energy in a larger supercell of 96 atoms at four k-points", "program": "Our DFT code, after the semilocal runs in VASP 6.6.1, with our own scripts for the search, the relaxations and the size correction", "known_error": "As it's run here, against 9 measured levels of interstitials (all in Si or Ge), this method was 0.13 eV off on average, or 12% of the gap (28% at worst), where guessing mid-gap is 26% off. Any that it didn't find in the gap (2) count as at its edge. That missed our pass mark, since it lacked over a fifth of the levels. It gave no value for 1 more. As it's run here, against 33 measured levels of 4d and 5d metals on a site (21 in Si or Ge), this method was 0.12 eV off on average, or 10% of the gap (32% at worst), and mostly too high, where guessing mid-gap is 26% off. Any that it didn't find in the gap (6) count as at its edge. That passed our mark. The tests of the method as it's run here weren't blind: the calculation, and our rules for which values count, were refined after results on those cases had been seen, though nothing was fitted to them."}, "values": {"host_band_gap_eV": 1.3, "stable_charges": [1, 0], "transition_levels": [{"charges": "+1/0", "above_valence_band_eV": 1.17, "below_conduction_band_eV": 0.13, "doubt": "One of its states may have a widely spread carrier, so it is less sure"}]}}, "DD-RSH-CAM": {"method": {"name": "DD-RSH-CAM supercell at one k-point, with the atoms relaxed from where r²SCAN+rVV10 left them after a search in PBEsol, and corrected for its size, with r²SCAN+rVV10's changes of energy in a larger supercell of 96 atoms at four k-points", "program": "Our DFT code, after the semilocal runs in VASP 6.6.1, with our own scripts for the search, the relaxations and the size correction", "known_error": "As it's run here, against 9 measured levels of interstitials (all in Si or Ge), this method was 0.23 eV off on average, or 20% of the gap (54% at worst), and mostly too high, where guessing mid-gap is 26% off. Any that it didn't find in the gap (2) count as at its edge. That missed our pass mark, since it lacked over a fifth of the levels. It gave no value for 1 more. As it's run here, against 31 measured levels of 4d and 5d metals on a site (21 in Si or Ge), this method was 0.17 eV off on average, or 13% of the gap (32% at worst), and mostly too high, where guessing mid-gap is 25% off. Any that it didn't find in the gap (6) count as at its edge. That passed our mark. It gave no value for 2 more. The tests of the method as it's run here weren't blind: the calculation, and our rules for which values count, were refined after results on those cases had been seen, though nothing was fitted to them."}, "values": {"host_band_gap_eV": 1.32, "stable_charges": [1, 0], "transition_levels": [{"charges": "+1/0", "above_valence_band_eV": 1.15, "below_conduction_band_eV": 0.18, "doubt": "One of its states may have a widely spread carrier, so it is less sure"}]}}}, "agreement": "The functionals r²SCAN+rVV10, HSE06 and DD-RSH-CAM agree that this defect can turn positive (a donor level), and that it is stable at a charge of +1 and 0. A level counts here however deep it is, and needn't dope the crystal. The one level that can be compared is (+1/0): r²SCAN+rVV10, HSE06 and DD-RSH-CAM put it 94%, 90% and 87% of the way up their gaps, and differ by 7% of the gap. These results aren't independent: the hybrids start from r²SCAN+rVV10's structures and spins, or from each other's, and try no other charge, and r²SCAN+rVV10 takes HSE06's band edges.", "formation_energy_from_the_elements_in_mid_gap": {"about": "The guest comes from its element at 0 K, and any atom that it replaces returns to its own, so no compound limits their chemical potentials. The Fermi level is in the middle of HSE06's gap, and each method has its own lowest charge there. The elements have r²SCAN's structures and magnetic orders in each method, but for weak moments and moves worth under 0.05 eV, and any change that r²SCAN found in a larger supercell is added in each. Unless it's noted otherwise, the r²SCAN and rev-vdW-DF2 values are VASP's, shifted by our DFT code's difference from it on single points in r²SCAN. The HSE06 value comes from the same code and supercells as its levels, with no dispersion forces. The rev-vdW-DF2 value comes from single points in VASP on r²SCAN's structures and spins, at each charge within 0.5 eV of the lowest in r²SCAN. HSE06's and rev-vdW-DF2's formation energies haven't been checked against measurements.", "r²SCAN+rVV10": {"program": "VASP, shifted towards our DFT code", "charge": 1, "energy_eV": 1.8}, "HSE06": {"program": "our DFT code", "charge": 1, "energy_eV": 1.9, "by_charge_with_fermi_level_at_valence_band_top_eV": {"+1": 1.25, "0": 2.42}}, "rev-vdW-DF2": {"program": "VASP, shifted towards our DFT code", "charge": 1, "energy_eV": 1.95}, "agreement": {"on_the_sign": "they agree", "spread_eV": 0.15, "spread_as_percent_of_the_mean_size": 8}}, "explaining_quantities": {"about": "These are for the first supercell, and the charges that came out stable, except those whose energy is only an estimate. Each functional relaxes from the last one's structure, and stops once it's predicted to gain under 8 meV more (16 in r²SCAN, after its first step), so distances may be a few hundredths of an Å off its own minimum, or still the last one's. One k-point can split bonds that should be equal, by as much as 6% for a soft centre in a narrow gap, and so a splitting of that size doesn't show a real distortion. A guest's move off its site may be false too. Orbitals are Kohn–Sham ones at the supercell's one k-point, which misses the band edges, and count from that functional's own valence-band top with no correction for the cell's charge, so they aren't transition levels. The nearest atoms needn't all be bonded.", "host_band_edges_on_r²SCAN+rVV10's_structure_with_the_mean_potentials_aligned": {"r²SCAN+rVV10": {"valence_band_top_eV": 0.0, "conduction_band_bottom_eV": 1.03}, "HSE06": {"valence_band_top_eV": -0.29, "conduction_band_bottom_eV": 1.14}}, "host_static_permittivity_in_r²SCAN_principal_values": [5.9, 14.9, 14.9], "r²SCAN+rVV10": {"moments_and_shares": "within VASP's atomic spheres", "by_charge": {"+1": {"no_atom_moved_in_this_functional": true, "nearest_atoms_Å": {"S": [2.45, 2.45, 2.46, 2.52, 2.54, 2.54], "Mo": [3.03]}, "largest_move_of_a_host_atom_Å": 0.12, "the_cell's_moment_μB": 0, "highest_filled_orbital": {"eV": -0.51, "percent_on_the_guest": 3}, "lowest_empty_orbital": {"eV": 1.01, "percent_on_the_guest": 4}}, "0": {"nearest_atoms_Å": {"S": [2.45, 2.45, 2.46, 2.52, 2.54, 2.54]}, "largest_move_of_a_host_atom_Å": 0.12, "the_cell's_moment_μB": 1, "moment_on_the_guest_μB": 0.03, "highest_filled_orbital": {"eV": 0.9, "percent_on_the_guest": 4}, "lowest_empty_orbital": {"eV": 1.05, "percent_on_the_guest": 4}}}}, "HSE06": {"moments_and_shares": "Hirshfeld's and Voronoi's, in our DFT code", "by_charge": {"+1": {"nearest_atoms_Å": {"S": [2.47, 2.47, 2.48, 2.54, 2.55, 2.56], "Mo": [3.05]}, "largest_move_of_a_host_atom_Å": 0.12, "the_cell's_moment_μB": 0, "highest_filled_orbital": {"eV": -0.58, "percent_on_the_guest": 2}, "lowest_empty_orbital": {"eV": 1.44, "percent_on_the_guest": 1}}, "0": {"nearest_atoms_Å": {"S": [2.47, 2.47, 2.49, 2.54, 2.56, 2.56], "Mo": [3.07]}, "largest_move_of_a_host_atom_Å": 0.13, "the_cell's_moment_μB": 1, "moment_on_the_guest_μB": 0.01, "highest_filled_orbital": {"eV": 0.89, "percent_on_the_guest": 1}, "lowest_empty_orbital": {"eV": 1.49, "percent_on_the_guest": 0}}}}, "DD-RSH-CAM": {"moments_and_shares": "Hirshfeld's and Voronoi's, in our DFT code", "by_charge": {"+1": {"nearest_atoms_Å": {"S": [2.47, 2.47, 2.49, 2.54, 2.56, 2.56], "Mo": [3.06]}, "largest_move_of_a_host_atom_Å": 0.12, "the_cell's_moment_μB": 0, "highest_filled_orbital": {"eV": -0.56, "percent_on_the_guest": 2}, "lowest_empty_orbital": {"eV": 1.46, "percent_on_the_guest": 1}}, "0": {"nearest_atoms_Å": {"S": [2.48, 2.48, 2.49, 2.54, 2.56, 2.56], "Mo": [3.07]}, "largest_move_of_a_host_atom_Å": 0.13, "the_cell's_moment_μB": 1, "moment_on_the_guest_μB": 0.01, "highest_filled_orbital": {"eV": 0.83, "percent_on_the_guest": 1}, "lowest_empty_orbital": {"eV": 1.5, "percent_on_the_guest": 3}}}}}, "structure": {"host": {"relaxed_in": "r²SCAN+rVV10", "relaxed_by": "our DFT code", "cell": {"a": 3.175, "c": 18.585}, "sites": [["Mo", "3a", 0, 0, 0], ["S", "3a", 0, 0, 0.2497], ["S", "3a", 0, 0, 0.417]], "starting_structure": "a measured one from the Crystallography Open Database"}, "defect_in_r²SCAN+rVV10": {"supercell_vectors_Å": [[6.351, -3.667, -6.195], [0.0, 7.333, -6.195], [6.351, 3.667, 6.195]], "the_16_nearest_atoms_from_the_guest_by_charge_Å": {"+1": [["S", -1.67, -0.94, 1.52], ["S", 1.68, -0.94, 1.52], ["S", 0.0, 1.95, 1.51], ["S", 0.0, -1.82, -1.74], ["S", -1.59, 0.94, -1.74], ["S", 1.59, 0.94, -1.74], ["Mo", 0.0, 0.02, 3.03], ["Mo", -1.59, -0.89, -3.27], ["Mo", 1.6, -0.89, -3.27], ["Mo", 0.0, 1.87, -3.27], ["S", 0.0, -3.6, 1.44], ["S", -3.15, 1.84, 1.43], ["S", 3.15, 1.84, 1.43], ["S", -3.13, -1.78, -1.64], ["S", 3.13, -1.78, -1.64], ["S", 0.0, 3.65, -1.63]], "0": [["S", -1.67, -0.94, 1.53], ["S", 1.67, -0.94, 1.53], ["S", 0.0, 1.94, 1.52], ["S", 0.0, -1.83, -1.74], ["S", -1.6, 0.94, -1.74], ["S", 1.6, 0.94, -1.74], ["Mo", 0.0, 0.02, 3.07], ["Mo", -1.59, -0.9, -3.27], ["Mo", 1.59, -0.9, -3.27], ["Mo", 0.0, 1.86, -3.27], ["S", 0.0, -3.61, 1.43], ["S", -3.14, 1.83, 1.44], ["S", 3.15, 1.83, 1.44], ["S", -3.13, -1.79, -1.64], ["S", 3.13, -1.79, -1.64], ["S", 0.0, 3.64, -1.62]]}}}, "notes": {"on all the methods": ["Charges from +3 to −1 were calculated, in a supercell of 48 atoms whose images lie 9.6 Å apart. There, at one mean-value k-point, away from Γ, VASP relaxed 71 defect structures with PBEsol, and then, with r²SCAN+rVV10, the best at each charge that the defect held. A relaxation stops, often at its first step in the second functional, once it is predicted to gain under 4 meV more in the first or 8 meV in the second (16 after its first step), and that gain is counted. One that runs out of steps may have up to 50 meV left. The size correction (after Kumagai and Oba) uses a static permittivity of 5.9 to 14.9 by axis. That correction takes the crystal as uniform, and served for the search's comparisons of sites, structures and spins in PBEsol and r²SCAN+rVV10, and for relaxation energies. For the formation energies and levels it was then replaced, in each functional and supercell, by a like correction for a Gaussian charge in a stack of dielectric slabs, one for each layer, with 0.7 Å of vacuum between them and the same overall permittivities. That includes a dipole across the nearest gap between layers, whose size was matched to the far atoms' potentials. None of the tests against measurements used the slabs. Of the structures in PBEsol, 48 began from random places, at charges of +1 and 0, and five of these came to no usable end. An earlier best structure at each such charge was also relaxed further in PBEsol, towards a tolerance of 0.2 meV. Where PBEsol left other forms near the best there, the lowest few were relaxed in r²SCAN+rVV10 too. That stage found no clearly lower state that is counted.", "Only its likeliest places and some random ones were calculated, so a lower one may have been missed.", "A guest that takes a host atom's site, and leaves that atom between the others, can count as this defect too, but the search often misses such forms. The values aren't compared with those of the two as separate defects, which may cost less.", "Only the nearest neighbours are listed, so longer bonds may be left out.", "Every value leaves out spin–orbit coupling, which in r²SCAN+rVV10 narrows the host's gap by 0.03 eV (3%).", "The host was relaxed with its symmetry kept. On a coarser k-mesh that both codes took, VASP's gap with the supercell's PAW files differs from our DFT code's in HSE06 by +0.014 eV (+1.0%), and in DD-RSH-CAM by +0.005 eV (+0.4%).", "DD-RSH-CAM's share of exact exchange comes from the electronic permittivity in r²SCAN, and wasn't made self-consistent. Fitted to the screening in the random-phase approximation on r²SCAN's bands, its inverse range is 1.39 Å⁻¹.", "The search can still miss a lower structure. In 91 settled defects of a random sample, twelve further random starting structures at each charge that they held lowered the least energy at some Fermi level by over 0.1 eV in 11, in r²SCAN's first supercell. The median of those falls was 0.4 eV (17% of the gap), and the largest 1.9 eV. Counting unstable charges too, 27 of 424 states fell by over 0.1 eV. This record's search had one more round than was tested there, and how often that still misses a structure wasn't measured.", "To scale any error here, 0.1 eV is 7% of this crystal's gap in HSE06. The tests and other runs of ours that the methods' notes cite mostly used earlier builds of the programs."], "on r²SCAN+rVV10": ["Aligned by the mean electrostatic potential, HSE06's valence-band top lies 0.29 eV below r²SCAN+rVV10's, and its conduction-band bottom 0.11 eV above r²SCAN+rVV10's, whose gap is 1.03 eV with the supercell's settings. Unless it is said below, a deep level stays put while those edges move, so its depth changes by that edge's shift.", "With r²SCAN+rVV10, VASP also relaxed the states that are stable or nearly so in a larger supercell, of 96 atoms whose images lie 12.7 Å apart, and corrected them likewise. That changed their energies by −0.13 eV at +1 and −0.02 eV at 0. In that cell they and the perfect crystal were last relaxed with four k-points in place of one, which by itself changed their energies by up to 0.01 eV, except that a state with a trapped or a widely spread carrier kept one, and takes that change from a state without it. The results include those changes, while the structures are the first cell's. Any other charge takes the change of the nearest one that was repeated. Counting from the valence-band top, the first cell alone gave (+1/0) at 1.23 eV. A still larger cell might move (+1/0) and the formation energy by up to as much again, either way.", "At a charge of 0 the electron has a wide orbital made of the band's own states, so that electron's energy is counted from the conduction-band bottom, and moves with it from r²SCAN to HSE06.", "At a charge of +1, it has 6 S at 2.45 to 2.54 Å. At a charge of 0, with one unpaired electron and 41% of the atoms' spin on two Mo, it has 6 S at 2.45 to 2.54 Å.", "Each layer's mean position in its plane was held, since in a supercell one defect can make whole layers slide, as it couldn't in a large crystal. Where Ag has a partly filled d or f shell, its levels are less sure, since r²SCAN misplaces such a shell.", "The level (+1/0) is probably shallow, since nearly all of its depth is the correction for the cell's size.", "The chemical potentials rest on energies at 0 K in r²SCAN+rVV10, by our DFT code, of the elements, the host and any competing phases, each relaxed within its symmetry and searched for lower magnetic states in small cells. Those phases were picked from lists of known and predicted crystals by earlier calculations and learned potentials' estimates, so one may have been missed. Unmeasured cells that seem to be only the host with a little of the guest weren't counted."], "on HSE06": ["Our DFT code then relaxed the perfect cell and two of the defect's structures in HSE06, on the same lattice but without dispersion forces. The perfect cell's atoms moved by up to 0.02 Å, which gained 0.12 eV, and the defect's structures were given the same moves beforehand. The valence-band top and the gap of 1.30 eV are HSE06's by our DFT code for the crystal's own cell, whose atoms were relaxed likewise, but on a k-mesh and with its symmetry kept. That narrowed the gap by 0.13 eV.", "A carrier is widely spread in the hybrid. Such an electron's level is less sure, and for interstitial 3d metals in Si has come out too shallow.", "At each structure's end our DFT code searched for a lower electronic state, with the net spin free. The atoms were held in that search, so it can miss a state that is lower only once they have moved. For the states that count it found none more than 0.03 eV lower.", "With r²SCAN+rVV10, VASP also relaxed the states that are stable or nearly so in a larger supercell, of 96 atoms whose images lie 12.7 Å apart, and corrected them likewise. That changed their energies by −0.13 eV at +1 and −0.02 eV at 0. In that cell they and the perfect crystal were last relaxed with four k-points in place of one, which by itself changed their energies by up to 0.01 eV, except that a state with a trapped or a widely spread carrier kept one, and takes that change from a state without it. HSE06 wasn't run in that cell, and its energies at those charges are given the same changes. A still larger cell might move a level by up to as much again, either way. Any other charge takes the change of the nearest one that was repeated.", "As the Fermi level rises through the gap, the defect's charge goes from +1 to 0. (+1/0) lies 1.17 eV above the valence-band top and 0.13 eV below the conduction-band bottom. No negative state was found to be stable in the gap.", "Counting from the valence-band top, the study from r²SCAN+rVV10's energies, in HSE06's gap of 1.43 eV on r²SCAN's structure, has (+1/0) at 1.35 eV.", "At a charge of +1, it has 6 S at 2.47 to 2.56 Å. At a charge of 0, with one unpaired electron and 33% of the atoms' spin on one Mo, it has 6 S at 2.47 to 2.56 Å.", "The defect's own relaxation in HSE06 gained 0.01 eV at +1 and 0.04 eV at 0. At a charge of 0 a carrier has a wide orbital, which in so small a cell gains up to 0.15 eV too much by exchange with itself, so it may be bound that much less.", "Each layer's mean position in its plane was held, since in a supercell one defect can make whole layers slide, as it couldn't in a large crystal. Where Ag has a partly filled d or f shell, its levels are less sure, since its starting structures and spins come from semilocal functionals, and a hybrid too can misplace such a shell."], "on DD-RSH-CAM": ["Our DFT code then relaxed the perfect cell and two of the defect's structures in DD-RSH-CAM, on the same lattice but without dispersion forces. The perfect cell's atoms moved by up to 0.02 Å, which gained 0.13 eV, and the defect's structures were given the same moves beforehand. The valence-band top and the gap of 1.32 eV are DD-RSH-CAM's by our DFT code for the crystal's own cell, whose atoms were relaxed likewise, but on a k-mesh and with its symmetry kept. That narrowed the gap by 0.13 eV. DD-RSH-CAM's share of exact exchange falls from 100% at short range to 8% at long range, which is the inverse of the crystal's electronic permittivity, and is half way between at 0.3 Å. Where a band edge is made of d levels whose shell isn't full, DD-RSH-CAM's gap can be far too wide: by 1 to 3 eV in the monoxides from MnO to NiO (Liu et al., 2020, J. Phys.: Condens. Matter 32, 015502). In our tests it is 0.7 eV too wide in TiO₂, whose shell is empty, and in LiCoO₂, whose cobalt has no moment, it is 6.5 eV where HSE06 gives 4.2.", "A carrier is widely spread in the hybrid. Such an electron's level is less sure, and for interstitial 3d metals in Si has come out too shallow.", "At each structure's end our DFT code searched for a lower electronic state, with the net spin free. The atoms were held in that search, so it can miss a state that is lower only once they have moved. For the states that count it found none more than 0.03 eV lower.", "With r²SCAN+rVV10, VASP also relaxed the states that are stable or nearly so in a larger supercell, of 96 atoms whose images lie 12.7 Å apart, and corrected them likewise. That changed their energies by −0.13 eV at +1 and −0.02 eV at 0. In that cell they and the perfect crystal were last relaxed with four k-points in place of one, which by itself changed their energies by up to 0.01 eV, except that a state with a trapped or a widely spread carrier kept one, and takes that change from a state without it. DD-RSH-CAM wasn't run in that cell, and its energies at those charges are given the same changes. A still larger cell might move a level by up to as much again, either way. Any other charge takes the change of the nearest one that was repeated.", "As the Fermi level rises through the gap, the defect's charge goes from +1 to 0. (+1/0) lies 1.15 eV above the valence-band top and 0.18 eV below the conduction-band bottom. No negative state was found to be stable in the gap.", "Counting from the valence-band top, the study from r²SCAN+rVV10's energies, in HSE06's gap of 1.4 eV, has (+1/0) at 1.35 eV. That puts (+1/0) 0.08 eV below HSE06's conduction-band bottom.", "At a charge of +1, it has 6 S at 2.47 to 2.56 Å. At a charge of 0, with one unpaired electron and 34% of the atoms' spin on one Mo, it has 6 S at 2.48 to 2.56 Å.", "The defect's own relaxation in DD-RSH-CAM gained 0.01 eV at +1 and 0.04 eV at 0. At a charge of 0 a carrier has a wide orbital, which in so small a cell gains up to 0.17 eV too much by exchange with itself, so it may be bound that much less.", "The following capture's numbers are only for information, and aren't settled, since a carrier has a wide orbital, which so small a cell confines. At a charge of 0 the defect can capture a hole from the valence-band top, which frees 1.15 eV. The atoms then move, by 0.6 amu^½ Å in mass-weighted distance, and give 0.04 eV to phonons, so the emission peaks at 1.11 eV. They relax too little within the cell for the phonons' energy to be told from noise, but by a classical estimate the band is 0.10 eV wide at half its height at 300 K. As it came, that energy is 37 meV, for a Huang–Rhys factor of 1.0, which is only for information. The two states' parabolas cross 8.3 eV up, which is the classical barrier to capture without light. Any error in DD-RSH-CAM's gap passes into these energies.", "Each layer's mean position in its plane was held, since in a supercell one defect can make whole layers slide, as it couldn't in a large crystal. Where Ag has a partly filled d or f shell, its levels are less sure, since its starting structures and spins come from semilocal functionals, and a hybrid too can misplace such a shell."]}, "run_times": ["HSE06 single point, with a search for lower states, in our DFT code (48 atoms): 13 s on one H100.", "HSE06 relaxation, with a search for lower states, in our DFT code (48 atoms): 10 s on one H200.", "HSE06 band edges of the host in our DFT code, 2 runs (3 atoms): 6 to 12 s each on 16 vCPUs (AMD EPYC).", "HSE06 relaxation of the host's own cell in our DFT code (3 atoms): 12 s on 8 vCPUs (AMD EPYC).", "HSE06 relaxation, with a search for lower states, in our DFT code, 2 runs (49 atoms): 265 to 320 s each on 8 vCPUs (Intel Xeon).", "DD-RSH-CAM single point, with a search for lower states, in our DFT code (48 atoms): 26 s on one H200.", "DD-RSH-CAM relaxation, with a search for lower states, in our DFT code (48 atoms): 13 s on one H200.", "DD-RSH-CAM band edges of the host in our DFT code, 2 runs (3 atoms): 7 to 18 s each on 16 vCPUs (AMD EPYC).", "DD-RSH-CAM relaxation of the host's own cell in our DFT code (3 atoms): 15 s on 8 vCPUs (Intel Xeon).", "DD-RSH-CAM relaxation, with a search for lower states, in our DFT code, 2 runs (49 atoms): 361 to 453 s each on 8 vCPUs (AMD EPYC).", "DD-RSH-CAM single point, with a search for lower states, in our DFT code (49 atoms): 83 s on 8 vCPUs (AMD EPYC).", "HSE06 single point of a reference in our DFT code (1 atoms): 9 s on 8 vCPUs (AMD EPYC).", "r²SCAN+rVV10 single point, with a search for lower states, in our DFT code, 3 runs (48 to 49 atoms): 53 to 79 s each on 8 vCPUs (AMD EPYC).", "r²SCAN+rVV10 single point of a reference in our DFT code (1 atoms): 4 s on 8 vCPUs (AMD EPYC)."]}